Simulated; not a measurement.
{"formula": "Rb2KMnH6", "space_group": "Fm-3m", "property": "Bader charges", "method": {"name": "r²SCAN, with Bader's analysis of the density", "program": "our DFT code", "known_error": "In our tests on over 100 crystals, our DFT code's and VASP's mean charges of an element differed by 0.01 e in the median, and by about 0.3 e at most, in perchlorates, where our DFT code's match a calculation with all the electrons."}, "notes": ["A Bader charge is not an oxidation state: in a salt it's usually smaller, and in an alloy it also counts how the atoms share the space.", "Our own script averages the atoms' charges, and gives any maximum of the density on a bond between two like atoms of a non-metal or metalloid to those atoms.", "The remaining notes are on the crystal's structure and ground state.", "r²SCAN can choose the wrong magnetic order, or give one to a crystal that really has none."], "caution": "The crystal's structure or ground state is in some doubt; see the notes after the results.", "structure": {"cell": {"a": 8.546}, "sites": [["Rb", "8c", 0.25, 0.25, 0.25], ["K", "4a", 0, 0, 0], ["Mn", "4b", 0.5, 0.5, 0.5], ["H", "24e", 0.3041, 0, 0]], "relaxed_in": "r²SCAN", "starting_structure": "a calculated one from the Alexandria database"}, "values": {"mean_charges_e": {"Rb": 0.79, "K": 0.79, "Mn": 1.0, "H": -0.56}, "mean_basin_volumes_Å3": {"Rb": 27.3, "K": 20.9, "Mn": 11.7, "H": 11.5}}, "ground_state": {"method": "r²SCAN", "program": "our DFT code", "energy_above_hull_meV_per_atom": 10, "magnetic_order": "ferromagnetic", "kind_of_order_is_decided_in_this_method": false}, "notes_on_the_results": {"notes": ["The remaining notes are on the crystal's structure and ground state.", "The magnetic order is undecided, since no other order was obtained on this structure.", "A distortion to a lower symmetry strains the crystal by up to 0.3% and shifts atoms by up to 0.01 Å, which is averaged out in the structure that is given.", "Without a U, the gap in r²SCAN of a compound with moments on an open d shell can be several times too narrow."]}, "run_times": {"this_property": ["Our DFT code, r²SCAN single point with Bader charges (20 atoms, 108 k-points, spin-polarised): 60 s on 4 vCPUs (Intel Xeon)."]}}